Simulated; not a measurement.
{"formula": "RuB4", "space_group": "Pmmn", "property": "Bader charges", "method": {"name": "r²SCAN, with Bader's analysis of the density", "program": "our DFT code", "known_error": "In our tests on over 100 crystals, our DFT code's and VASP's mean charges of an element differed by 0.01 e in the median, and by about 0.3 e at most, in perchlorates, where our DFT code's match a calculation with all the electrons."}, "notes": ["Sites are numbered by element in the order of the structure's list, and are given only where an element's atoms differ by 0.05 e or more.", "A Bader charge is not an oxidation state: in a salt it's usually smaller, and in an alloy it also counts how the atoms share the space.", "Our own script averages the atoms' charges, and gives any maximum of the density on a bond between two like atoms of a non-metal or metalloid to those atoms.", "Electrons between the atoms, as in an electride, count as an atom's unless the density has a maximum there."], "values": {"mean_charges_e": {"Ru": 0.09, "B": -0.02}, "charges_of_unlike_sites_e": {"B1": 0.01, "B2": -0.06}, "mean_basin_volumes_Å3": {"Ru": 13.0, "B": 6.8}}, "structure": {"origin_choice": 2, "cell": {"a": 2.872, "b": 7.048, "c": 3.987}, "sites": [["Ru", "2a", 0.25, 0.25, 0.0003], ["B", "4e", 0.25, 0.0965, 0.5172], ["B", "4e", 0.25, 0.5459, 0.1891]], "relaxed_in": "r²SCAN", "starting_structure": "a calculated one from the Open Quantum Materials Database"}, "ground_state": {"method": "r²SCAN", "program": "our DFT code", "energy_above_hull_meV_per_atom": 98, "magnetic_order": "none"}, "run_times": {"this_property": ["Our DFT code, r²SCAN single point with Bader charges (10 atoms, 1,080 k-points): 30 s on 4 vCPUs (AMD EPYC)."]}}